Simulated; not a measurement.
{"formula": "FeNi8B2", "space_group": "C2/m", "property": "electric field gradients and quadrupole couplings", "method": {"name": "r²SCAN", "program": "our DFT code", "known_error": "In our tests on 74 crystals, none a known magnet or with a U, 83 quadrupole couplings lay typically 10% from the measured ones, but small ones can be far off, and in four salts with nearly degenerate d orbitals Fe's Mössbauer splittings were mostly 1.6 to 3 times too large."}, "notes": ["The gradients are for atoms at rest. Vzz is the tensor's principal value of largest size. A coupling is the size of eQVzz/h, for the isotope's tabulated quadrupole moment Q (Stone, IAEA, INDC(NDS)-0833, 2021). A site's number counts its element's sites in the structure's order.", "The gradients are those of the magnetic state, whose order, uneven filling of the orbitals or slight distortion can give a site a gradient or an asymmetry that the structure's symmetry forbids. Where it makes a site's atoms differ, the largest is given. An NQR line leaves out the hyperfine field of that order, which would split it.", "The remaining notes are on the crystal's structure and ground state.", "r²SCAN puts the magnetic metals Cr, Fe and Co too low in energy beside many of their compounds, so one that has been made can seem unstable, most of all where that element is among its competing phases.", "r²SCAN can give a metal moments that are too large, or that the real one lacks, and can choose the wrong order."], "caution": "Some of these results are doubtful; see the notes after them.", "values": {"sites": {"Fe": {"Vzz_1e21_V_per_m2": 1.25, "asymmetry": 0.01}, "Ni1": {"Vzz_1e21_V_per_m2": -1.06, "asymmetry": 0.14, "isotope": "61Ni", "quadrupole_coupling_size_MHz": 4.13, "highest_NQR_line_MHz": 2.07}, "Ni2": {"Vzz_1e21_V_per_m2": -2.4, "asymmetry": 0.18, "isotope": "61Ni", "quadrupole_coupling_size_MHz": 9.41, "highest_NQR_line_MHz": 4.73}, "Ni3": {"Vzz_1e21_V_per_m2": 0.87, "asymmetry": 0.35, "isotope": "61Ni", "quadrupole_coupling_size_MHz": 3.41, "highest_NQR_line_MHz": 1.74}, "B": {"Vzz_1e21_V_per_m2": 0.34, "asymmetry": 0.86, "Vzz_axis": "at 66° to its shortest bond (to Ni)", "isotope": "11B", "quadrupole_coupling_size_MHz": 0.332, "highest_NQR_line_MHz": 0.185}}}, "structure": {"cell": {"a": 6.287, "b": 9.275, "c": 3.862, "beta": 104.67}, "sites": [["Fe", "2a", 0, 0, 0], ["Ni", "4g", 0, 0.2517, 0], ["Ni", "4i", 0.3918, 0, 0.2003], ["Ni", "8j", 0.1987, 0.1299, 0.5844], ["B", "4h", 0, 0.3162, 0.5]], "relaxed_in": "r²SCAN", "starting_structure": "a calculated one from the Alexandria database"}, "ground_state": {"method": "r²SCAN", "program": "our DFT code", "energy_above_hull_meV_per_atom": 106, "magnetic_order": "antiferromagnetic"}, "notes_on_the_results": {"notes": ["By Löwdin's projections, B's p orbital along the axis of Vzz holds 0.94 electrons, and the two across it 1.00 each on average. These counts move charge from anions to cations, so they compare only between sites with like neighbours, and to about 0.03 electron. In our tests an imbalance of under 0.2 electron followed the gradient poorly.", "The gradient at Ni1, Ni2 and Ni3 is less sure than the known error says. In our repeats of gradients over 0.3 × 10²¹ V/m² that passed our other checks, our DFT code's and VASP's sizes differed by over a quarter at 17 of 48 sites of Ni and 12 of 44 of Ir, against 4% of all others.", "At Fe, Ni1, Ni2 and Ni3, a coarser mesh of k-points may change the gradient by up to a quarter, or by 0.04 × 10²¹ V/m² where it is small.", "Where the asymmetry is near 1, Vzz's sign and axis say little."]}, "run_times": {"this_property": ["Our DFT code, r²SCAN single point with electric field gradients, 2 runs (22 atoms, spin-polarised): 1.8 min (416 k-points) and 4.4 min (880 k-points) on 16 vCPUs (Intel Xeon).", "Our DFT code, r²SCAN single point (22 atoms, 448 k-points, spin-polarised): 2.0 min on 16 vCPUs (Intel Xeon).", "Together these used 2.2 vCPU-hours."]}}